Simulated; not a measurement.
{"formula": "C5H4O2S3", "space_group": "P2_1/c", "property": "Bader charges", "method": {"name": "r²SCAN+rVV10, with Bader's analysis of the density", "program": "our DFT code", "known_error": "In our tests on over 100 crystals, our DFT code's and VASP's mean charges of an element differed by 0.01 e in the median, and by about 0.3 e at most, in perchlorates, where our DFT code's match a calculation with all the electrons."}, "notes": ["Sites are numbered by element in the order of the structure's list, and are given only where an element's atoms differ by 0.05 e or more.", "A Bader charge is not an oxidation state: in a salt it's usually smaller, and in an alloy it also counts how the atoms share the space.", "Our own script averages the atoms' charges, and gives any maximum of the density on a bond between two like atoms of a non-metal or metalloid to those atoms."], "caution": "The crystal's structure or ground state is in some doubt; see the notes after the results.", "values": {"mean_charges_e": {"C": 0.22, "H": 0.08, "O": -1.12, "S": 0.28}, "charges_of_unlike_sites_e": {"C1": 0.46, "C2": -0.67, "C3": 0.43, "C4": 0.45, "C5": 0.42, "S1": 0.1, "S2": 0.38, "S3": 0.37}, "mean_basin_volumes_Å3": {"C": 8.4, "H": 6.2, "O": 13.5, "S": 25.7}}, "structure": {"cell": {"a": 5.447, "b": 13.156, "c": 10.831, "beta": 118.26}, "sites": [["C", "4e", 0.0737, 0.0508, 0.3688], ["C", "4e", 0.0844, 0.7024, 0.0339], ["C", "4e", 0.1051, 0.5588, 0.7117], ["C", "4e", 0.2033, 0.5602, 0.2187], ["C", "4e", 0.1946, 0.087, 0.8343], ["H", "4e", 0.1199, 0.501, 0.6431], ["H", "4e", 0.2248, 0.6256, 0.7137], ["H", "4e", 0.2068, 0.1458, 0.7661], ["H", "4e", 0.2977, 0.1132, 0.9425], ["O", "4e", 0.2377, 0.5197, 0.8537], ["O", "4e", 0.3528, 0.5007, 0.331], ["S", "4e", 0.1037, 0.703, 0.4372], ["S", "4e", 0.221, 0.1396, 0.5032], ["S", "4e", 0.3721, 0.6577, 0.181]], "relaxed_in": "r²SCAN+rVV10", "starting_structure": "a measured one from the Crystallography Open Database"}, "ground_state": {"method": "r²SCAN+rVV10", "program": "our DFT code", "energy_above_hull_meV_per_atom": 347, "magnetic_order": "none"}, "notes_on_the_results": {"notes": ["The remaining notes are on the crystal's structure and ground state.", "Its volume ends 5% smaller than in the measured structure from which it began. The calculation leaves out thermal and zero-point expansion.", "In our tests on crystals of molecules, so narrow a gap in r²SCAN+rVV10 was typically 25 to 40% narrower than HSE06's, which may itself be too narrow."]}, "run_times": {"this_property": ["Our DFT code, r²SCAN+rVV10 single point with Bader charges (56 atoms, 60 k-points): 49 s on 16 vCPUs (Intel Xeon)."]}}